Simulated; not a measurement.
{"formula": "AlSb", "space_group": "F-43m", "property": "the elastic constants, and the bulk, shear and Young's moduli", "method": {"name": "small strains, starting from the crystal as relaxed in BEEF-vdW", "program": "VASP 6.6.1", "run_in": "BEEF-vdW", "as_run": ["VASP strained the relaxed crystal, in BEEF-vdW."], "in_general": "The cell is strained slightly along each independent direction, its atoms are relaxed, and the elastic constants are read from the stresses, in the ground state's own method and magnetic order. The moduli are Hill's means for a dense polycrystal at 0 K. They say how a perfect crystal gives at first, and nothing of when it yields or breaks. Our DFT code, VASP or ABINIT gives the forces and stresses, and our own scripts fit the constants to them. Outside our DFT code they also relax the atoms, and they correct VASP's stress for its cutoff."}, "notes": ["VASP strained the relaxed crystal, in BEEF-vdW."], "structure": {"cell": {"a": 6.256}, "sites": [["Al", "4a", 0, 0, 0], ["Sb", "4c", 0.25, 0.25, 0.25]], "relaxed_in": "BEEF-vdW", "starting_structure": "a measured one from the Crystallography Open Database"}, "values": {"bulk_modulus_in_GPa": 48, "shear_modulus_in_GPa": 29, "Young's_modulus_in_GPa": 73}, "notes_on_the_results": {"notes": ["Elastic constants in GPa (atoms relaxed under strains of about 1%): C₁₁ = 75.2, C₁₂ = 34.0, C₄₄ = 36.6.", "A polycrystal, by Hill's mean: bulk modulus 47.8 GPa, shear modulus 29.1 GPa, Young's modulus 72.5 GPa, Poisson's ratio 0.25."]}, "run_times": {"this_calculation": ["The learned potential PET-OMat, finite-difference Hessian to precondition DFT's relaxation, 2 runs (2 atoms): 10 s each on 4 vCPUs (AMD EPYC).", "VASP, BEEF-vdW relaxation in a fixed cell for the elastic constants, 2 runs (2 atoms, 7×7×7 k-mesh, 2 steps): 27 s each on 16 vCPUs (AMD EPYC).", "Together these used 16 vCPU-minutes."]}}